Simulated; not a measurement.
{"formula": "Li2TiSe3", "space_group": "C2/m", "property": "relaxed structure and formation energy", "method": {"name": "r²SCAN", "program": "dft", "known_error": "On compounds other than oxides and halides in our tests, it missed measured formation enthalpies by 0.06 eV per atom and volumes by 1.6% on average. Its competing phases and elements may have used any of our builds. Put on one zero, their energies agreed within 0.13 meV per atom in nine of ten, but about one magnetic run in fifty ended in another state."}, "notes": ["A learned potential took the relaxation's first steps, and DFT finished it. No distortion of lower symmetry was looked for, except any that an order of spins or orbitals brings, so the crystal may be unstable against one.", "The hull is built from a list of measured and predicted phases of these elements, in the same method. Most of those were relaxed by a learned potential and then loosely by DFT, which in a few left the potential's cell as it was.", "In our tests the cohesive energies of 22 transition metals missed by 0.4 eV per atom on average, and a compound carries its elements' errors in proportion.", "A label such as Li1 counts that element's sites, in the structure's order.", "The formation energy is relative to bcc Li, ω-Ti (lower in r²SCAN than its usual form) and trigonal Se.", "Our list of phases has no other structure of this formula, so none was compared."], "caution": "Some of these results are doubtful; see the notes after them.", "structure": {"cell": {"a": 6.495, "b": 11.258, "c": 6.652, "beta": 109.18}, "sites": [["Li", "2a", 0, 0, 0], ["Li", "2d", 0, 0.5, 0.5], ["Li", "4g", 0, 0.337, 0], ["Ti", "4h", 0, 0.168, 0.5], ["Se", "4i", 0.2263, 0, 0.7352], ["Se", "8j", 0.2454, 0.1761, 0.2662]], "relaxed_in": "r²SCAN", "before_relaxation": {"source": "a calculated one from the Alexandria database", "space_group": "C2/m", "cell": {"a": 6.505, "b": 11.278, "c": 6.67, "beta": 109.15}, "sites": [["Li", "2a", 0, 0, 0], ["Li", "2d", 0, 0.5, 0.5], ["Li", "4g", 0, 0.338, 0], ["Ti", "4h", 0, 0.1683, 0.5], ["Se", "4i", 0.2278, 0, 0.7356], ["Se", "8j", 0.2455, 0.1755, 0.2648]]}}, "values": {"formation_energy_eV_per_atom": -1.364, "energy_above_hull_meV_per_atom": 0, "cohesive_energy_eV_per_atom": 3.93, "band_gap_eV": 0.66, "gap_is_direct": false, "least_direct_gap_eV": 0.82, "density_g_per_cm3": 4.32, "volume_Å3_per_atom": 19.14, "magnetic_order": "none", "dimensions_of_bonding": 3, "is_polar": false, "nearest_neighbours_Å": {"Ti–Se": 2.56, "Li–Se": 2.64}, "neighbours": {"Li1": "6 Se (2 at 2.64 and 4 at 2.78 Å) [LiSe₆ octahedron, angles 84 to 96°]", "Li2": "6 Se (4 at 2.72 and 2 at 2.73 Å) [LiSe₆ octahedron, angles 86 to 94°]", "Li3": "6 Se (2 at 2.66, 2 at 2.75 and 2 at 2.80 Å) [LiSe₆ octahedron, angles 84 to 96°]", "Ti": "6 Se (2 at 2.56, 2 at 2.57 and 2 at 2.58 Å) [TiSe₆ octahedron, angles 86 to 93°]", "Se1": "2 Ti at 2.58 Å and 4 Li (1 at 2.64, 1 at 2.73 and 2 at 2.75 Å)", "Se2": "2 Ti at 2.56 and 2.57 Å and 4 Li at 2.66 to 2.80 Å"}, "shortest_distances_of_other_pairs_Å": {"Li–Li": 3.67, "Ti–Ti": 3.74, "Li–Ti": 3.74}, "lowest_mixture_of_other_formulas": [{"formula": "Li2Se", "space_group": "Fm-3m", "share_of_atoms": 0.5, "formation_energy_eV_per_atom": -1.429, "structure_is_from": "the Materials Project"}, {"formula": "TiSe2", "space_group": "P-3m1", "share_of_atoms": 0.5, "formation_energy_eV_per_atom": -1.297, "structure_is_from": "the Materials Project"}], "energy_above_that_mixture_meV_per_atom": -1}, "notes_on_the_results": {"notes": ["With a gap as narrow as this crystal's, r²SCAN can put the wrong valley lowest, as it does in Ge.", "Through their 6 Se, Li1 and Li3 each share edges with 8 Li and 4 Ti, and corners with 2 Li (Li–Se–Li 174°) and 4 Ti. Through its 6 Se, Li2 shares edges with 6 Li and 6 Ti, and corners with 6 Li (Li–Se–Li 174°). Through its 6 Se, Ti shares edges with 9 Li and 3 Ti, and corners with 6 Li.", "The relaxed crystal is itself among the listed phases, one from Alexandria.", "No moments survive from a start with parallel spins.", "The band gap is indirect, from Γ to the zone-boundary point k = (0, 1, 0). The least direct gap lies at the zone-boundary point k = (0, 1, 0). Here k is in the reciprocal axes of the conventional cell.", "At its size, the gap in r²SCAN is typically 20 to 40% too narrow, by our tests, and can be under half the real one."]}, "run_times": {"relaxation_and_ground_state": ["The learned potential PET-MAD, first guess at the structure, which DFT may not use (12 atoms): 10 s on 4 vCPUs (AMD EPYC).", "r²SCAN single point, 3 runs (12 atoms): from 26 s (36 k-points, spin-polarised) to 62 s (192 k-points) on 4 vCPUs (Intel Xeon), summing to 2.0 min.", "r²SCAN relaxation (12 atoms, 100 k-points, 5 steps): 13 s on 16 vCPUs (Intel Xeon).", "r²SCAN single point with band energies (12 atoms, 96 k-points, bands at 196 k-points): 12 s on 16 vCPUs (Intel Xeon).", "r²SCAN single point with band energies, 2 runs (12 atoms, 96 k-points): 25 s (bands at 10 k-points) and 42 s (bands at 21 k-points) on 4 vCPUs (Intel Xeon).", "Together these used 20 vCPU-minutes."]}}